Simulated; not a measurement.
{"formula": "Sn3GeO5", "space_group": "P2_1", "property": "electronic permittivity and Born charges", "method": {"name": "HSE06 perturbation theory, with the ions held, on the structure from r²SCAN", "program": "dft", "known_error": "In our tests of HSE06 on 19 crystals without moments, the electronic permittivity was typically 2% from the measured one, and at worst 35% too low."}, "notes": ["Those differ slightly, which adds to the error of any difference between the runs, and can by itself fail a check.", "The indices and the reflectance, at normal incidence, hold well below the gap and above the vibrations, and the polarisability is by Clausius and Mossotti's relation. A single permittivity is a mean over directions, and the single index and the reflectance follow from the mean electronic permittivity. The principal indices are listed lowest first, and the birefringence is their spread.", "Tensors have x along a and y in the plane of a and b, and a Born tensor is that of the atom at its site's listed position, with a row for each direction of the field. An element's sites are numbered in the structure's order.", "The structure's stability wasn't tested in HSE06.", "The values leave out spin–orbit coupling.", "The remaining notes are on the crystal's structure and ground state.", "The gap in r²SCAN is typically 20 to 30% too narrow, by our tests."], "caution": "Some of these results are doubtful; see the notes after them.", "values": {"electronic_permittivity": 5.23, "refractive_index": 2.29, "principal_refractive_indices": [2.252, 2.282, 2.323], "birefringence": 0.071, "reflectance_below_the_gap": 0.153, "electronic_polarisability_Å3_per_formula_unit": 20.7, "electronic_permittivity_tensor": [[5.29, 0, 0.15], [0, 5.21, 0], [0.15, 0, 5.18]], "born_charges_e": [{"site": "Sn1", "mean": 3.14, "tensor": [[3.14, -0.09, -0.06], [0.07, 3.41, -0.01], [0, 0.24, 2.88]]}, {"site": "Sn2", "mean": 2.93, "tensor": [[3.11, -0.02, 0.21], [0.14, 2.85, 0.03], [0.41, 0.33, 2.84]]}, {"site": "Sn3", "mean": 3.01, "tensor": [[2.95, 0.46, 0.83], [0.29, 2.92, 0.25], [0.5, 0.14, 3.16]]}, {"site": "Ge", "mean": 3.71, "tensor": [[3.6, -0.33, 0], [-0.03, 3.8, -0.07], [-0.03, -0.03, 3.74]]}, {"site": "O1", "mean": -2.76, "tensor": [[-2.88, -1.31, -0.4], [-1.02, -2.9, 0.71], [-0.36, 1.05, -2.49]]}, {"site": "O2", "mean": -2.48, "tensor": [[-2.75, 0.43, -0.53], [0.78, -2.4, -0.46], [-0.12, -0.89, -2.28]]}, {"site": "O3", "mean": -2.6, "tensor": [[-2.59, -0.52, 0.64], [-0.64, -2.54, -0.08], [0.52, -0.16, -2.67]]}, {"site": "O4", "mean": -2.55, "tensor": [[-2.32, -0.44, -0.21], [-0.12, -2.35, 0.47], [-0.49, 0.36, -2.98]]}, {"site": "O5", "mean": -2.42, "tensor": [[-2.27, -0.4, -0.49], [-0.7, -2.79, 0.42], [-0.4, 0.26, -2.2]]}]}, "structure": {"cell": {"a": 5.392, "b": 10.031, "c": 5.498, "beta": 93.49}, "sites": [["Sn", "2a", 0.0002, 0, 0.0042], ["Sn", "2a", 0.0592, 0.7475, 0.5074], ["Sn", "2a", 0.4724, 0.2474, 0.0554], ["Ge", "2a", 0.4535, 0.0237, 0.5594], ["O", "2a", 0.1711, 0.6674, 0.8574], ["O", "2a", 0.2388, 0.5762, 0.3614], ["O", "2a", 0.2818, 0.0888, 0.799], ["O", "2a", 0.3212, 0.094, 0.2869], ["O", "2a", 0.4235, 0.8492, 0.5583]], "relaxed_in": "r²SCAN", "starting_structure": "a calculated one from the Open Quantum Materials Database"}, "ground_state": {"method": "r²SCAN", "program": "dft", "energy_above_hull_meV_per_atom": 90, "magnetic_order": "none"}, "notes_on_the_results": {"notes": ["The field's k-mesh was a little too coarse. So HSE06's response is corrected by two thirds of the change that r²SCAN shows from that mesh to a converged one, since HSE06's electronic permittivity changed by about that share in our tests. Uncorrected, the mean electronic permittivity is 5.13."]}, "run_times": {"this_property": ["HSE06 single point (18 atoms, 16 k-points): 27 s on 16 vCPUs (AMD EPYC).", "HSE06 DFPT permittivity and Born charges with their ground state (18 atoms, 16 k-points): 16 min on 16 vCPUs (AMD EPYC).", "r²SCAN DFPT permittivity and Born charges with their ground state (18 atoms, 16 k-points): 86 s on 16 vCPUs (AMD EPYC).", "r²SCAN DFPT permittivity and Born charges with their ground state (18 atoms, 60 k-points, further k-points of its own for the field's response): 32 s on 16 vCPUs (AMD EPYC).", "Together these used 4.9 vCPU-hours."]}}